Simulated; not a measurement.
{"material": "amorphous SiO₂/largely crystalline HfO₂ with an oxide layer of 75% Mo and 25% Dy", "family": "dipole layers between amorphous silica and largely crystalline hafnia", "design": {"dopant": "Mo", "codopant": "Dy", "share": 25}, "added_cations_1e14_per_cm2": {"Dy": 1.81, "Mo": 5.44}, "method": "Learned potentials made this structure. NEP89 quenched the two films, and PET-MAD relaxed them, and then, with every mass set to 25 u, melted the middle of the stack at 5000 K, held it at 3200 K for 4.5 ps, cooled it to 1400 K in 9 ps and then to 100 K, and relaxed it. r²SCAN in our DFT code at 500 eV (PAW, Γ point, dipole correction) then relaxed it for up to 12 steps, towards 0.12 eV/Å. Atoms tagged 0 stayed where the potentials put them, and those tagged 2 moved as one body. The undoped stacks' and crystalline oxides' values were calculated beforehand in our DFT code, with the same PAW files. A threshold shift is the vacuum step of a blank, which is the same stack with a layer of HfO₂, less this stack's. The learned potential is poor for open 4f shells, so it melted Y in place of Dy, and only the DFT relaxation tells the two apart. There Dy is trivalent, with its 4f electrons held in the core, so their levels are left out of the gap.", "check_against_measurements": "This method missed its check: for six elements, differences between mean shifts were 0.32 V off, where 0.25 was allowed and predicting no change gives 0.44. That supports a large change's direction, and not its size. The other quantities are unchecked. Measured with Dy alone, in other stacks: about −0.25 V from a 1 nm cap, of which an unknown share reached the interface (Van Elshocht et al., Journal of Vacuum Science and Technology B 27, 209, 2009). No measured shift was compared for Mo.", "limits": "There is no silicon channel, gate metal or fixed charge, and the layer was put at the interface by hand. The potentials have no explicit long-range electrostatics. PET-MAD's energies favour large dipoles more than r²SCAN's do, so it probably exaggerates differences between layers. The slab's free faces can set its gap. The melt's height is fixed by an assumed volume for each oxide, which the added thickness mostly repeats.", "note": "This is one small glass. Its step scatters from glass to glass by 0.6 to 1.2 V, depending on the layer, so only the mean of many is a prediction. A state's shares are as our DFT code divides it among the atoms, and another division would give other shares.", "caution": "Some of these results are doubtful; see the notes after them.", "zero_of_the_shifts": "The blank only adds HfO₂ to HfO₂, which should shift nothing, yet its vacuum step lies 0.26 ± 0.05 V from that of the stack with no layer, for an unknown cause. So the zero of these shifts is unsure by about that much, and those from the blank were mostly more negative than the measured ones. This layer's mean shift is negative from the blank and positive from the stack with no layer, so the calculation doesn't show which way it moves a threshold.", "threshold_shift_of_all_cells_V": {"mean": -0.153, "standard_error": 0.077, "cells": 123, "mean_from_the_stack_with_no_layer": 0.105}, "r2SCAN": {"vacuum_step_hafnia_less_silica_eV": -0.797, "slab_gap_eV": 2.95, "highest_filled_state_shares": {"Si": 0.0, "O": 0.95, "Hf": 0.05, "Mo": 0.0, "Dy": 0.0}, "lowest_empty_state_shares": {"Si": 0.0, "O": 0.4, "Hf": 0.02, "Mo": 0.55, "Dy": 0.02}, "threshold_shift_V": -0.575, "largest_force_left_eV_per_angstrom": 0.519, "dopants": {"Dy": {"effective_coordination_number": 5.91, "oxygen_bond_angstrom": 2.29, "share_of_its_oxygens_on_Si": 0.0, "share_of_its_oxygens_on_Hf": 0.42}, "Mo": {"effective_coordination_number": 3.75, "oxygen_bond_angstrom": 1.768, "share_of_its_oxygens_on_Si": 0.17, "share_of_its_oxygens_on_Hf": 0.29}}, "Si_O_Si_bridges": 46, "oxygens_on_one_Si": 4, "O_O_bonds": 0}, "structure_from_the_learned_potentials": {"cell_angstrom": [10.5, 10.5, 30.0], "elements": "Si Si Si O Si O Si O O O O Si Si Si Si O O Si O Si Si O O Si O Si O O Si O O Si O Si O Si Si O Si Si Si O O O O O O O O Si O O O O Si O O O O O O O O O O O O O O O O O O Hf Hf O O O O O O O O O Hf O O O O O O O O Hf O O O Hf O Hf O O Hf O Hf Hf Hf O O O Hf O O Hf Hf O O Hf O O Hf Hf O O O Hf Hf O O Hf Hf O Hf O O O O Hf Hf O O Hf O O O O O Mo O O O O Mo Mo O O Mo O O O O Mo O Dy O O Mo O O O O Dy O", "tags": "10111100011101110101110110100110100001000111000001010100100100000101011121111211211122212221211122121122112222222211222211212111121121211212122111111111111111111111111111111", "positions_angstrom": [[2.925, 6.527, 11.134], [4.583, 10.281, 5.953], [5.702, 5.79, 10.873], [6.74, 1.9, 10.616], [9.638, 8.818, 11.77], [8.981, 2.346, 12.069], [7.96, 3.932, 8.339], [3.571, 0.845, 5.195], [2.392, 4.998, 7.457], [1.928, 2.473, 11.215], [5.863, 6.71, 9.547], [8.568, 6.06, 11.678], [2.43, 1.911, 5.712], [2.951, 1.204, 11.154], [5.35, 2.642, 10.289], [2.936, 0.657, 9.633], [4.439, 0.126, 7.556], [1.992, 3.817, 12.122], [9.932, 1.533, 7.211], [9.723, 3.413, 13.148], [8.307, 2.264, 10.604], [4.408, 6.258, 11.728], [4.771, 2.489, 8.734], [2.002, 9.15, 12.759], [8.379, 3.738, 9.899], [3.667, 1.329, 8.358], [3.122, 6.606, 9.536], [2.744, 3.464, 5.284], [8.448, 7.494, 6.51], [9.126, 7.415, 12.376], [8.576, 10.006, 12.11], [3.612, 7.319, 6.24], [2.302, 8.907, 14.332], [7.721, 10.218, 5.771], [0.664, 5.128, 5.591], [2.115, 6.365, 8.288], [6.062, 6.389, 7.978], [9.32, 3.785, 14.73], [2.249, 4.91, 5.832], [8.604, 1.15, 8.065], [9.87, 1.815, 5.608], [1.956, 5.245, 11.379], [10.037, 8.596, 10.205], [8.846, 6.304, 10.069], [9.361, 3.34, 5.27], [0.924, 1.578, 5.143], [7.606, 2.42, 7.88], [9.434, 7.773, 7.788], [8.337, 8.736, 5.469], [9.854, 7.279, 9.258], [4.711, 6.505, 7.118], [4.404, 1.88, 11.359], [7.852, 10.403, 7.384], [10.2, 1.627, 13.995], [9.651, 4.77, 6.014], [9.295, 4.494, 7.586], [0.68, 6.413, 8.992], [6.132, 10.405, 5.426], [3.072, 6.178, 5.184], [9.207, 4.794, 12.391], [4.128, 8.732, 5.654], [7.008, 7.414, 7.204], [8.808, 6.131, 5.679], [6.715, 4.896, 7.968], [2.352, 7.602, 7.25], [0.415, 9.386, 12.592], [8.712, 0.802, 5.028], [2.374, 7.87, 11.827], [2.51, 1.845, 7.339], [8.992, 1.122, 9.644], [6.961, 5.983, 11.833], [0.809, 3.693, 13.152], [8.541, 1.699, 24.899], [3.042, 6.834, 20.757], [8.255, 10.44, 20.826], [4.35, 1.712, 21.213], [9.549, 0.012, 19.252], [8.511, 3.45, 22.944], [1.652, 3.475, 19.075], [6.821, 3.43, 19.362], [0.857, 8.685, 24.972], [4.347, 8.786, 21.275], [7.136, 5.247, 21.195], [2.149, 6.161, 18.988], [4.666, 5.187, 23.428], [8.545, 8.691, 24.908], [8.508, 10.438, 22.952], [5.603, 5.219, 17.519], [5.786, 3.441, 23.132], [3.296, 1.692, 24.91], [8.514, 6.949, 22.943], [4.252, 10.45, 19.259], [0.541, 6.944, 23.143], [2.936, 3.451, 20.838], [1.794, 5.143, 21.199], [9.661, 5.213, 21.315], [3.297, 8.682, 24.899], [7.255, 6.94, 24.525], [1.805, 1.755, 21.03], [9.921, 5.195, 23.43], [1.384, 4.136, 16.173], [1.896, 8.549, 20.647], [7.25, 3.445, 24.525], [3.262, 6.921, 22.95], [8.467, 6.912, 20.813], [2.904, 10.452, 20.782], [9.921, 8.69, 23.441], [3.256, 10.444, 22.954], [3.257, 3.432, 22.945], [3.295, 5.178, 24.905], [9.922, 1.693, 23.437], [0.855, 1.693, 24.967], [0.852, 5.193, 24.962], [7.253, 10.442, 24.533], [5.556, 8.826, 19.606], [10.014, 6.995, 19.453], [0.534, 3.443, 23.146], [2.006, 10.439, 24.542], [6.106, 8.688, 24.956], [0.535, 10.44, 23.159], [8.223, 3.436, 20.901], [5.72, 5.147, 19.761], [6.1, 5.192, 24.954], [2.953, 9.917, 16.754], [8.542, 5.199, 24.895], [0.419, 5.146, 19.643], [5.678, 1.731, 19.644], [3.38, 3.818, 12.969], [6.773, 0.021, 19.391], [2.005, 6.935, 24.535], [0.341, 8.913, 19.338], [1.56, 0.096, 19.223], [4.665, 1.692, 23.434], [9.645, 8.769, 21.249], [6.103, 1.698, 24.958], [9.652, 1.62, 21.265], [7.16, 8.479, 20.767], [4.673, 8.686, 23.432], [0.337, 1.746, 19.538], [5.781, 10.442, 23.148], [7.127, 1.701, 21.154], [2.005, 3.439, 24.533], [5.787, 6.937, 23.134], [4.362, 5.153, 21.318], [2.715, 0.007, 12.202], [7.458, 1.265, 14.259], [7.507, 6.237, 18.925], [10.192, 3.739, 16.363], [4.265, 3.646, 19.273], [4.212, 3.646, 15.744], [6.156, 3.897, 13.948], [4.507, 6.188, 14.489], [7.405, 5.356, 17.243], [1.63, 7.972, 15.889], [4.704, 6.938, 19.487], [5.293, 1.554, 17.563], [4.544, 4.529, 14.201], [0.724, 8.553, 17.364], [9.649, 3.47, 19.517], [10.249, 2.237, 17.257], [7.596, 6.389, 15.944], [8.924, 0.41, 13.773], [7.699, 3.638, 16.699], [3.148, 4.794, 17.532], [5.453, 4.227, 10.533], [0.495, 6.988, 15.14], [4.604, 10.338, 16.966], [5.497, 8.878, 17.499], [2.831, 6.837, 16.462], [9.186, 9.725, 14.942], [5.155, 0.284, 15.365], [6.219, 2.325, 15.669], [9.695, 5.086, 17.462]]}, "structure_after_r2SCAN": {"cell_angstrom": [10.5, 10.5, 30.0], "elements": "Si Si Si O Si O Si O O O O Si Si Si Si O O Si O Si Si O O Si O Si O O Si O O Si O Si O Si Si O Si Si Si O O O O O O O O Si O O O O Si O O O O O O O O O O O O O O O O O O Hf Hf O O O O O O O O O Hf O O O O O O O O Hf O O O Hf O Hf O O Hf O Hf Hf Hf O O O Hf O O Hf Hf O O Hf O O Hf Hf O O O Hf Hf O O Hf Hf O Hf O O O O Hf Hf O O Hf O O O O O Mo O O O O Mo Mo O O Mo O O O O Mo O Dy O O Mo O O O O Dy O", "tags": "10111100011101110101110110100110100001000111000001010100100100000101011121111211211122212221211122121122112222222211222211212111121121211212122111111111111111111111111111111", "positions_angstrom": [[2.882, 6.431, 11.113], [4.583, 10.281, 5.953], [5.65, 5.818, 10.878], [6.718, 1.9, 10.629], [9.622, 8.911, 11.752], [8.925, 2.406, 12.116], [7.96, 3.932, 8.339], [3.571, 0.845, 5.195], [2.392, 4.998, 7.457], [1.859, 2.354, 11.34], [5.832, 6.712, 9.538], [8.48, 6.199, 11.659], [2.43, 1.911, 5.712], [2.958, 1.162, 11.186], [5.337, 2.659, 10.294], [2.939, 0.674, 9.642], [4.439, 0.126, 7.556], [1.907, 3.74, 12.179], [9.932, 1.533, 7.211], [9.555, 3.578, 13.087], [8.285, 2.274, 10.632], [4.353, 6.225, 11.744], [4.771, 2.489, 8.734], [2.026, 9.075, 12.699], [8.372, 3.738, 9.901], [3.667, 1.329, 8.358], [3.141, 6.508, 9.524], [2.744, 3.464, 5.284], [8.448, 7.494, 6.51], [9.116, 7.504, 12.35], [8.638, 10.055, 12.346], [3.612, 7.319, 6.24], [2.191, 8.723, 14.262], [7.721, 10.218, 5.771], [0.664, 5.128, 5.591], [2.115, 6.365, 8.288], [6.062, 6.389, 7.978], [9.12, 3.58, 14.662], [2.249, 4.91, 5.832], [8.604, 1.15, 8.065], [9.87, 1.815, 5.608], [1.951, 5.119, 11.338], [9.921, 8.69, 10.167], [8.814, 6.353, 10.06], [9.361, 3.34, 5.27], [0.924, 1.578, 5.143], [7.606, 2.42, 7.88], [9.434, 7.773, 7.788], [8.337, 8.736, 5.469], [9.836, 7.328, 9.265], [4.711, 6.505, 7.118], [4.367, 1.933, 11.364], [7.852, 10.403, 7.384], [10.513, 1.349, 13.985], [9.651, 4.77, 6.014], [9.295, 4.494, 7.586], [0.696, 6.497, 9.041], [6.132, 10.405, 5.426], [3.072, 6.178, 5.184], [9.05, 4.931, 12.406], [4.128, 8.732, 5.654], [7.008, 7.414, 7.204], [8.808, 6.131, 5.679], [6.715, 4.896, 7.968], [2.352, 7.602, 7.25], [0.473, 9.448, 12.452], [8.712, 0.802, 5.028], [2.281, 7.783, 11.742], [2.51, 1.845, 7.339], [8.973, 1.136, 9.659], [6.887, 6.131, 11.835], [0.642, 3.743, 13.121], [8.194, 1.786, 24.854], [2.744, 6.905, 20.697], [7.956, 10.51, 20.768], [4.034, 1.798, 21.172], [9.257, 0.073, 19.196], [8.164, 3.537, 22.899], [1.379, 3.55, 19.025], [6.544, 3.531, 19.308], [0.509, 8.772, 24.927], [4.034, 8.899, 21.217], [6.819, 5.34, 21.16], [1.91, 6.2, 18.935], [4.318, 5.275, 23.384], [8.197, 8.779, 24.863], [8.161, 10.526, 22.907], [5.31, 5.321, 17.472], [5.438, 3.528, 23.087], [2.948, 1.779, 24.866], [8.167, 7.037, 22.898], [3.962, 10.592, 19.194], [0.194, 7.031, 23.098], [2.63, 3.528, 20.786], [1.48, 5.229, 21.153], [9.346, 5.287, 21.261], [2.949, 8.77, 24.854], [6.908, 7.028, 24.48], [1.487, 1.841, 20.992], [9.574, 5.283, 23.385], [1.2, 4.053, 16.084], [1.599, 8.618, 20.582], [6.902, 3.532, 24.48], [2.915, 7.008, 22.906], [8.178, 6.998, 20.772], [2.61, 10.551, 20.727], [9.574, 8.778, 23.397], [2.908, 10.532, 22.909], [2.909, 3.519, 22.9], [2.947, 5.266, 24.86], [9.574, 1.78, 23.392], [0.507, 1.781, 24.922], [0.504, 5.28, 24.918], [6.905, 10.53, 24.488], [5.234, 8.934, 19.544], [9.744, 7.07, 19.419], [0.186, 3.53, 23.101], [1.659, 10.526, 24.497], [5.758, 8.776, 24.911], [0.187, 10.528, 23.114], [7.923, 3.523, 20.853], [5.42, 5.23, 19.736], [5.753, 5.279, 24.909], [2.705, 10.305, 16.63], [8.194, 5.287, 24.851], [0.128, 5.219, 19.588], [5.386, 1.826, 19.596], [3.229, 3.748, 13.106], [6.48, 0.099, 19.354], [1.657, 7.022, 24.491], [0.07, 8.98, 19.272], [1.268, 0.172, 19.181], [4.317, 1.78, 23.39], [9.333, 8.85, 21.202], [5.755, 1.785, 24.913], [9.326, 1.695, 21.214], [6.853, 8.538, 20.671], [4.325, 8.774, 23.387], [0.04, 1.814, 19.496], [5.433, 10.529, 23.103], [6.809, 1.79, 21.096], [1.658, 3.526, 24.488], [5.44, 7.024, 23.089], [4.046, 5.22, 21.267], [2.835, -0.101, 12.185], [7.972, 0.8, 14.981], [7.29, 6.271, 18.879], [10.002, 3.747, 16.333], [3.996, 3.699, 19.232], [4.09, 3.576, 15.836], [6.053, 3.513, 13.93], [4.666, 5.979, 14.529], [7.1, 5.422, 17.221], [1.261, 7.875, 15.761], [4.442, 7.02, 19.465], [5.215, 1.606, 17.48], [4.506, 4.319, 14.288], [0.591, 8.476, 17.357], [9.368, 3.543, 19.485], [10.009, 2.268, 17.258], [7.392, 6.475, 15.95], [9.344, 0.118, 14.069], [7.526, 3.738, 16.677], [2.881, 4.818, 17.479], [5.489, 4.241, 10.544], [0.169, 6.768, 15.122], [4.369, 10.487, 16.868], [5.098, 8.953, 17.454], [2.523, 6.793, 16.323], [10.033, 9.351, 15.01], [5.051, 0.326, 15.275], [6.408, 2.121, 15.632], [9.587, 5.104, 17.419]]}, "notes_on_the_results": {"known_limit": "Where our DFT code holds a lanthanide's 4f shell in the core, it uses pslibrary's PAW files with an added f projector. That projector was set by agreement with VASP, so a repeat in VASP isn't wholly independent. "}, "run_times": ["melt and quench of 2 cells with the learned potential PET-MAD, 64 runs (173 atoms): 3,286 to 8,444 s each on 4 vCPUs (AMD EPYC, Intel Xeon).", "r²SCAN relaxation in our DFT code, 126 runs (173 atoms): 131 to 970 s each on 16 vCPUs (AMD EPYC, Intel Xeon).", "HSE06 single point in our DFT code, 4 runs (173 atoms): 811 to 1,374 s each on 16 vCPUs (AMD EPYC, Intel Xeon)."]}